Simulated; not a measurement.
{"formula": "Rh2BiSb", "space_group": "P-6m2", "property": "Bader charges", "method": {"name": "r²SCAN, with Bader's analysis of the density", "program": "our DFT code", "known_error": "In our tests on over 100 crystals, our DFT code's and VASP's mean charges of an element differed by 0.01 e in the median, and by about 0.3 e at most, in perchlorates, where our DFT code's match a calculation with all the electrons."}, "notes": ["A Bader charge is not an oxidation state: in a salt it's usually smaller, and in an alloy it also counts how the atoms share the space.", "Our own script averages the atoms' charges, and gives any maximum of the density on a bond between two like atoms of a non-metal or metalloid to those atoms.", "Electrons between the atoms, as in an electride, count as an atom's unless the density has a maximum there.", "The values leave out spin–orbit coupling."], "caution": "The crystal's structure or ground state is in some doubt; see the notes after the results.", "structure": {"cell": {"a": 4.049, "c": 5.659}, "sites": [["Rh", "2g", 0, 0, 0.2577], ["Bi", "1c", "1/3", "2/3", 0], ["Sb", "1f", "2/3", "1/3", 0.5]], "relaxed_in": "r²SCAN", "starting_structure": "a calculated one, made by putting other elements into a structure from the Materials Project or the Crystallography Open Database and relaxing it with the learned potential PET-OMat"}, "values": {"mean_charges_e": {"Rh": -0.47, "Bi": 0.49, "Sb": 0.46}, "mean_basin_volumes_Å3": {"Rh": 18.4, "Bi": 22.4, "Sb": 21.2}}, "ground_state": {"method": "r²SCAN", "program": "our DFT code", "energy_above_hull_meV_per_atom": 21, "magnetic_order": "none"}, "notes_on_the_results": {"notes": ["The remaining notes are on the crystal's structure and ground state.", "The crystal lies 21 meV per atom above another structure of this formula, one from our own calculations in space group P2_1/m."]}, "run_times": {"this_property": ["Our DFT code, r²SCAN single point with Bader charges (4 atoms, 3,468 k-points): 20 s on 4 vCPUs (AMD EPYC)."]}}